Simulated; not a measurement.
{"formula": "InTaO4", "space_group": "C2/m", "property": "quasiparticle band gap", "method": {"name": "G₀W₀ from r²SCAN, without phonons or spin–orbit coupling, but for the values that name the coupling", "program": "dft", "known_error": "In our tests on 47 oxides of early transition metals, G₀W₀ from r²SCAN was nearly always too wide: by 0.3 eV on average against ten band gaps, and by 1.2 against 37 edges of absorption. With Ti, V or Cr that is probably partly because our basis is incomplete."}, "notes": ["For the gap with spin–orbit coupling, each band edge is moved as the coupling moves it in r²SCAN.", "Excitons absorb light below this gap: by some tens of meV in a covalent semiconductor, by up to several tenths of an eV in an oxide, and by 1 to 4 eV where molecular ions or separate groups, such as NO₂⁻ or VO₄³⁻, hold them.", "The DFT code gives the quasiparticle levels, and our own scripts extrapolate them in plane waves and k-points and interpolate them onto a denser mesh of k-points.", "Coordinates of k are in the reciprocal axes of the conventional cell."], "caution": "The crystal's structure or ground state is in some doubt; see the notes after the results.", "values": {"band_gap_eV": 5.56, "gap_type": "indirect", "valence_top_at": "zone-boundary point k = (0.5, 0.5, 0)", "conduction_bottom_at": "Γ", "least_direct_gap_eV": 6.14, "least_direct_gap_at": "Γ", "numerical_error_eV": 0.08, "quasiparticle_weight_at_valence_top": 0.76, "quasiparticle_weight_at_conduction_bottom": 0.83, "gap_between_the_same_states_in_r²SCAN_eV": 4.14, "gap_between_the_same_states_with_bare_exchange_eV": 13.4, "band_gap_with_spin_orbit_eV": 5.56, "least_direct_gap_with_spin_orbit_eV": 6.13}, "structure": {"cell": {"a": 13.255, "b": 3.889, "c": 6.949, "beta": 107.44}, "sites": [["In", "4i", 0.1928, 0, 0.2952], ["Ta", "4i", 0.0994, 0, 0.7135], ["O", "4i", 0.0509, 0, 0.3726], ["O", "4i", 0.1311, 0, 0.9861], ["O", "4i", 0.2465, 0, 0.6477], ["O", "4i", 0.3739, 0, 0.3069]], "relaxed_in": "r²SCAN", "starting_structure": "a calculated one from the Alexandria database"}, "ground_state": {"method": "r²SCAN", "program": "dft", "energy_above_hull_meV_per_atom": 55, "band_gap_eV": 4.13, "band_gap_with_spin_orbit_eV": 4.12, "magnetic_order": "none"}, "notes_on_the_results": {"notes": ["On 36 k-points, with the screening and the empty bands cut off at 100 eV, G₀W₀'s gap is an unconverged 5.20 eV. Extrapolating the mesh, from 24 and 36 points, changes that by −0.01 eV. Extrapolating the basis, by runs with harder PAW files and cutoffs of up to 260 eV on a coarser mesh, and by a remainder that is fitted to higher cutoffs in small cells, changes it by +0.38 eV. The numerical error is about ±0.08 eV, mostly from the basis.", "Spin–orbit coupling changes r²SCAN's gap by under 0.02 eV.", "The remaining notes are on the crystal's structure and ground state.", "The crystal lies 55 meV per atom above another structure of this formula, a measured one (COD 4329321) in space group P2/c."]}, "run_times": {"this_property": ["G₀W₀@r²SCAN quasiparticle energies with their ground state, 4 runs (12 atoms): from 8 s (4 k-points, 438 bands, 100 eV screening cutoff) to 37 s (24 k-points, 438 bands, 100 eV screening cutoff) on 4 vCPUs (AMD EPYC), summing to 1.8 min.", "G₀W₀@r²SCAN quasiparticle energies with their ground state, 2 runs (12 atoms): 19 s (36 k-points, 438 bands, 100 eV screening cutoff) and 26 s (4 k-points, 1,699 bands, 260 eV screening cutoff) on 16 vCPUs (AMD EPYC).", "r²SCAN single point with band energies (12 atoms, 72 k-points, bands at 13 k-points): 8 s on 4 vCPUs (AMD EPYC).", "r²SCAN+SOC single point with band energies (12 atoms, 72 k-points, with a search for the band edges over many further k-points): 11 s on 16 vCPUs (AMD EPYC).", "Together these used 22 vCPU-minutes."]}}